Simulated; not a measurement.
{"formula": "BaIrZnIn2", "space_group": "P4/mmm", "property": "relaxed structure and formation energy", "method": {"name": "r²SCAN", "program": "dft", "known_error": "On alloys and other crystals with few anions or none in our tests, it missed measured formation enthalpies by 0.05 eV per atom and volumes by 1.5% on average. Its competing phases and elements may have used any of our builds. Put on one zero, their energies agreed within 0.13 meV per atom in nine of ten, but about one magnetic run in fifty ended in another state."}, "notes": ["A learned potential took the relaxation's first steps, and DFT finished it. No distortion of lower symmetry was looked for, except any that an order of spins or orbitals brings, so the crystal may be unstable against one.", "The values with spin–orbit coupling rest on a further run, with no atom moved and the spins started along c. All the others leave it out.", "The hull is built from a list of measured and predicted phases of these elements, in the same method. Most of those were relaxed by a learned potential and then loosely by DFT, which in a few left the potential's cell as it was.", "In our tests the cohesive energies of 22 transition metals missed by 0.4 eV per atom on average, and a compound carries its elements' errors in proportion.", "The states at the Fermi level are averaged over about 0.1 eV.", "The formation energy is relative to bcc Ba, fcc Ir, hcp Zn and tetragonal In.", "Our list of phases has no other structure of this formula, so none was compared."], "caution": "Some of these results are doubtful; see the notes after them.", "structure": {"cell": {"a": 5.152, "c": 4.98}, "sites": [["Ba", "1a", 0, 0, 0], ["Ir", "1d", 0.5, 0.5, 0.5], ["Zn", "1c", 0.5, 0.5, 0], ["In", "2e", 0, 0.5, 0.5]], "relaxed_in": "r²SCAN", "before_relaxation": {"source": "a calculated one from the Alexandria database", "space_group": "P4/mmm", "cell": {"a": 5.197, "c": 5.023}, "sites": [["Ba", "1a", 0, 0, 0], ["Ir", "1d", 0.5, 0.5, 0.5], ["Zn", "1c", 0.5, 0.5, 0], ["In", "2e", 0, 0.5, 0.5]]}}, "values": {"formation_energy_eV_per_atom": -0.427, "energy_above_hull_meV_per_atom": 63, "cohesive_energy_eV_per_atom": 3.51, "band_gap_eV": 0.0, "states_at_fermi_level_per_eV_per_atom": 0.6, "unenhanced_sommerfeld_coefficient_mJ_per_K2_per_mol_of_atoms": 1.42, "density_g_per_cm3": 7.85, "volume_Å3_per_atom": 26.43, "magnetic_order": "ferromagnetic", "kind_of_order_is_decided_in_this_method": false, "net_moment_μB_per_formula_unit": 0.31, "formation_energy_with_spin_orbit_eV_per_atom": -0.425, "band_gap_with_spin_orbit_eV": 0.0, "states_at_fermi_level_with_spin_orbit_per_eV_per_atom": 0.63, "dimensions_of_bonding": 3, "is_polar": false, "nearest_neighbours_Å": {"Ir–Zn": 2.49, "Ir–In": 2.58, "Ba–In": 3.58}, "neighbours": {"Ba": "8 In at 3.58 Å and 4 Zn at 3.64 Å [cuboctahedron]", "Ir": "2 Zn at 2.49 Å and 4 In at 2.58 Å", "Zn": "2 Ir at 2.49 Å (180° apart), 8 In at 3.58 Å and 4 Ba at 3.64 Å", "In": "2 Ir at 2.58 Å (180° apart), 4 Ba at 3.58 Å and 4 Zn at 3.58 Å"}, "shortest_distances_of_other_pairs_Å": {"In–In": 3.64}, "lowest_mixture_of_other_formulas": [{"formula": "BaIn2", "space_group": "Imma", "share_of_atoms": 0.6, "formation_energy_eV_per_atom": -0.655, "structure_is_from": "the Materials Project"}, {"formula": "IrZn", "space_group": "C2/m", "share_of_atoms": 0.4, "formation_energy_eV_per_atom": -0.24, "structure_is_from": "OQMD"}], "energy_above_that_mixture_meV_per_atom": 63}, "notes_on_the_results": {"notes": ["The magnetic order is undecided, since the lowest states are too close to rank with confidence. DFT often gives a metal weak moments that the real one lacks, so this one's may not be real."]}, "run_times": {"relaxation_and_ground_state": ["The learned potential PET-MAD, first guess at the structure, which DFT may not use (5 atoms): 14 s on 4 vCPUs (AMD EPYC).", "r²SCAN single point, 12 runs: from 6 s (5 atoms, 250 k-points, light settings) to 29 s (5 atoms, 640 k-points, spin-polarised) on 4 vCPUs, summing to 2.3 min.", "r²SCAN relaxation, 2 runs (5 atoms, 288 k-points, spin-polarised, 5 steps): 27 to 53 s each on 4 vCPUs.", "r²SCAN single point with band energies (5 atoms, 640 k-points, bands at 168 k-points, spin-polarised): 14 s on 16 vCPUs (AMD EPYC).", "r²SCAN single point with density of states (5 atoms, 128 k-points, 1,024-point k-mesh for the density of states, spin-polarised): 19 s on 4 vCPUs (AMD EPYC).", "r²SCAN+SOC single point with density of states (5 atoms, 128 k-points, 1,024-point k-mesh for the density of states): 20 s on 16 vCPUs (AMD EPYC).", "Together these used 26 vCPU-minutes."]}}